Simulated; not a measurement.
{"formula": "C3H10CdCl2O2S", "space_group": "Pna2_1", "property": "orbital make-up of the electronic states", "method": {"name": "r²SCAN+rVV10, with Löwdin's projections of the states", "program": "our DFT code", "known_error": "In our tests on 61 crystals, our DFT code and VASP agreed within 0.05 eV on a centre and 1 point on a share nine times in ten, but another choice of orbitals often changes a share by 10 to 60% of itself, and typically moves a centre by 0.1 eV, or by 0.3 for an early metal's d and 0.7 for a metal's p."}, "notes": ["Our DFT code projects the states on free atoms' orbitals, made orthogonal by Löwdin's method, and our own script averages over energy, so counts and shares are approximate.", "A shell's centre is the mean energy of the middle 80% of its filled states, over all its element's atoms, and its marks are the means around their 10% and 90% points. Its count includes its share of the bonds, so a formally empty shell has one too.", "In our tests against measurement (in arXiv:1505.05245 and arXiv:2007.11150), r²SCAN put the d states of Zn and Cd 1.6 to 3.2 eV too high.", "Energies are from the valence-band top, and states are counted down to −12 eV, or −17 for Cd 4d. A shell may have gaps between its marks, so its centre is a mean and needn't be a level. Weight in a distant band can pull a mark far out, and the centre too.", "The shares of the highest filled and the lowest empty state are means over any states that are degenerate with them. Those within 0.3 eV can differ, since a flatter band nearby can outweigh that state.", "The remaining notes are on the crystal's structure and ground state.", "The gap in r²SCAN+rVV10 is typically 20 to 30% too narrow, by our tests."], "caution": "Some of these results are doubtful; see the notes after them.", "structure": {"cell": {"a": 8.272, "b": 14.225, "c": 7.464}, "sites": [["Cd", "4a", -0.0015, 0.0002, 0.0023], ["H", "4a", 0.0231, 0.5169, 0.3178], ["H", "4a", 0.0705, 0.7657, 0.4943], ["H", "4a", 0.0067, 0.69, 0.3143], ["H", "4a", 0.0945, 0.4899, 0.018], ["H", "4a", 0.092, 0.446, 0.5013], ["H", "4a", 0.1044, 0.3064, 1.0205], ["H", "4a", 0.0571, 0.2295, 0.528], ["H", "4a", 0.2002, 0.1133, 0.7113], ["H", "4a", 0.2115, 0.2039, 0.3704], ["H", "4a", 0.2363, 0.7528, 0.0818], ["C", "4a", 0.0151, 0.6989, 0.4592], ["C", "4a", 0.0274, 0.5096, 0.4628], ["C", "4a", 0.1817, 0.205, 0.5124], ["O", "4a", 0.1999, 0.1111, 0.5794], ["O", "4a", 0.2046, 0.1114, 0.9452], ["S", "4a", 0.1364, 0.6074, 0.5517], ["Cl", "4a", 0.1324, 0.8968, 0.7527], ["Cl", "4a", 0.1678, 0.9193, 0.2541]], "relaxed_in": "r²SCAN+rVV10", "starting_structure": "a measured one from the Crystallography Open Database"}, "values": {"filled_shells": {"Cd 4d": {"electrons_per_atom": 10.0, "centre_eV": -6.37, "lower_mark_eV": -6.8, "upper_mark_eV": -5.3}, "H 1s": {"electrons_per_atom": 0.6, "centre_eV": -5.08, "lower_mark_eV": -10.3, "upper_mark_eV": -2.0}, "C 2p": {"electrons_per_atom": 3.2, "centre_eV": -4.6, "lower_mark_eV": -6.5, "upper_mark_eV": -2.1}, "O 2p": {"electrons_per_atom": 4.9, "centre_eV": -3.34, "lower_mark_eV": -7.6, "upper_mark_eV": -0.4}, "S 3p": {"electrons_per_atom": 2.7, "centre_eV": -4.06, "lower_mark_eV": -6.2, "upper_mark_eV": -0.2}, "Cl 3p": {"electrons_per_atom": 5.7, "centre_eV": -1.23, "lower_mark_eV": -3.0, "upper_mark_eV": -0.4}}, "shares_within_0.3_eV_of_the_valence_band_top_percent": {"O 2p": 36, "Cl 3p": 27, "S 3p": 18, "C 2p": 7, "H 1s": 4, "Cd 4d": 2, "the rest": 7}, "shares_within_0.3_eV_of_the_conduction_band_bottom_percent": {"S 3p": 14, "Cl 3p": 11, "H 1s": 8, "O 2p": 4, "C 2p": 4, "the rest": 60}, "shares_of_the_highest_filled_state_percent": {"O 2p": 43, "S 3p": 24, "Cl 3p": 11, "C 2p": 8, "H 1s": 4, "Cd 4d": 1, "the rest": 9}, "shares_of_the_lowest_empty_state_percent": {"S 3p": 11, "H 1s": 11, "Cl 3p": 9, "C 2p": 4, "O 2p": 3, "the rest": 61}}, "ground_state": {"method": "r²SCAN+rVV10", "program": "our DFT code", "energy_above_hull_meV_per_atom": 116, "magnetic_order": "none"}, "notes_on_the_results": {"notes": ["What a shell has below the lowest energy that is counted, as in the 2s bands of N, O and F, is left out, so its count can be short. That limit may run through a band here, so the marks and centres of H 1s may depend on it.", "The rest of the states lies in shells that aren't named, such as most elements' outer s, or in no orbital, as between the atoms. At the conduction-band bottom it is so large that the named shells are a poor description. Most metals' empty p shells aren't projected on, so their neighbours' counts and shares take in part of that weight."]}, "run_times": {"this_property": ["Our DFT code, r²SCAN+rVV10 single point with density of states (76 atoms, 36 k-points, 224-point k-mesh for the density of states): 4.2 min on 16 vCPUs (AMD EPYC)."]}}